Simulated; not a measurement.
{"formula": "Ag2NpI8", "space_group": "C2/m", "property": "refractive index and optical absorption", "method": {"name": "r²SCAN+rVV10 by independent particles, moved to HSE06's gap, without excitons, local fields, phonons or spin–orbit coupling", "program": "dft", "known_error": "We have no test on magnets, and in our tests on 54 other crystals with direct gaps over 1.2 eV, it missed the refractive index measured below the gap by 3% on average."}, "notes": ["In a magnet one shift for all transitions is crude, and those within an ion's own shell, which colour many such crystals, are missing. Local fields would lower the index and the absorption most for light polarised perpendicular to its layers. In our tests on four layered semiconductors, that index less the one within the layers was 0.2 to 0.6 too high, so a large birefringence may be half the real one, and a small one many times too small or of the wrong sign. With Np, spin–orbit coupling could lower the edge by anything from almost nothing to about 1.2 eV, and no value from this spectrum is corrected for that. If p, d or f levels of Np and I form a band edge, spin–orbit coupling mixes them, which can brighten a weak or forbidden transition, though not one that parity forbids, and can shrink the spread between polarisations. r²SCAN+rVV10 misplaces the f levels of Np, so the transitions from or to them are unreliable.", "Spin–orbit coupling, which is left out, splits a partly filled f shell, and may change the gap and this spectrum markedly.", "The onsets share the error of HSE06's gap. We have no test on such magnets, and in our tests on four magnetic dioxides of actinides HSE06 missed the measured gap by 0.3 eV on average.", "The remaining notes are on the crystal's structure and ground state.", "A partly filled 5f shell has several states in r²SCAN, and a calculation can end in one that is up to 0.1 eV per atom above the lowest, with another gap and another ranking of the magnetic orders.", "The ground state's moments on neptunium are the spins alone, without the orbital moments that spin–orbit coupling brings. The real moments on neptunium, and their order, may be quite different, or they may vanish.", "r²SCAN puts the filled 5f levels of neptunium too high and the empty ones too low, so the real gap may be much wider than r²SCAN's, as it was by 1.5 to 2 eV in our tests of three dioxides.", "r²SCAN+rVV10 can choose the wrong magnetic order, or give one to a crystal that really has none."], "caution": "Some of these results are doubtful; see the notes after them.", "structure": {"cell": {"a": 11.672, "b": 11.551, "c": 7.109, "beta": 107.5}, "sites": [["Ag", "4i", 0.1356, 0, 0.603], ["Np", "2a", 0, 0, 0], ["I", "4i", 0.2458, 0, 0.3101], ["I", "4i", 0.4172, 0, 0.8167], ["I", "8j", 0.0873, 0.1927, 0.7964]], "relaxed_in": "r²SCAN+rVV10", "starting_structure": "a calculated one from the Alexandria database"}, "values": {"refractive_index_at_long_wavelengths": 2.29, "electronic_permittivity": 5.26, "refractive_index_at_589_nm": 2.61, "refractive_index_at_589_nm_by_polarisation": {"at 8° from b": 2.31, "at 25° from a": 2.39, "at 41° from c": 3.08}, "birefringence_at_long_wavelengths": 0.39, "birefringence_at_589_nm": 0.773, "abbe_number": null, "onset_of_direct_absorption_at_1_per_μm_eV": 1.85, "onset_above_band_gap_eV": 0.08, "onset_of_direct_absorption_at_10_per_μm_eV": 2.54, "direct_absorption_at_589_nm_per_μm": 5.2, "efficiency_of_an_ideal_solar_cell_0.5_μm_thick_by_direct_absorption_percent": 24.6}, "ground_state": {"method": "r²SCAN+rVV10", "program": "dft", "energy_above_hull_meV_per_atom": 29, "magnetic_order": "antiferromagnetic"}, "notes_on_the_results": {"notes": ["Every transition is moved up by 0.76 eV, which makes the least direct gap 1.80 eV, as in HSE06. The band gap in HSE06 is 1.77 eV, and without phonons nothing is absorbed between the two.", "The transition across r²SCAN+rVV10's least direct gap is weak: its Kane energy 2|p|²/m is 0.01 eV, as a mean over polarisations. The first transition at that point whose mean Kane energy is 1 eV or more lies 2.04 eV higher.", "Some polarisation reaches 1 per μm at 1.81 eV, and at 1.97 eV all of them do, a spread of 0.16 eV. The first polarisation lies at 28° from a and the last at 48° from c, 75° apart.", "Up to 9 eV, the mean ε₂, smoothed by 0.1 eV, has peaks of 4.7 at 3.6 eV, 4.3 at 4.6 eV, 4.2 at 5.7 eV and 5.9 at 8.3 eV.", "Light of 589 nm lies above the direct gap, so the index there is the real part of a complex one, which we haven't tested and which can change fast with the wavelength. The mean index rises by 0.0424 from 656 to 486 nm, for an Abbe number of 38.0, which doesn't count, since the crystal absorbs at or near those wavelengths.", "Sunlight (AM1.5G) offers 20.5 mA/cm² above the band gap of 1.77 eV, of which a film 500 nm thick on a mirror, with no reflection at its front, absorbs 18.2. With only the radiative loss of a perfect absorber with that gap, a film's efficiency would be 24.6%.", "The remaining notes are on the crystal's structure and ground state.", "The crystal's relaxation moved far from the starting structure."]}, "run_times": {"this_property": ["HSE06 single point with band energies, 2 runs (22 atoms, 6 k-points, bands at 9 k-points, spin-polarised): 34 to 37 min each on 32 vCPUs (Intel Xeon).", "PBEsol+U single point, with its SCF unconverged, 2 runs (22 atoms, 4 k-points, spin-polarised): 6.2 to 8.5 min each on 4 vCPUs (Intel Xeon).", "PBEsol+U single point (22 atoms, 4 k-points, spin-polarised): 9.0 min on 16 vCPUs (Intel Xeon).", "PBEsol+U single point (22 atoms, 4 k-points, spin-polarised): 3.0 min on 4 vCPUs (Intel Xeon).", "PBEsol+U search for the lowest filling of the orbitals (22 atoms, 4 k-points, spin-polarised, light settings): 22 min on 4 vCPUs (Intel Xeon).", "HSE06 single point with band energies, with its SCF unconverged (22 atoms, 6 k-points, bands at 9 k-points, spin-polarised): 4.3 min on 32 vCPUs (Intel Xeon).", "r²SCAN+rVV10 single point with independent-particle optics, with its SCF unconverged, 2 runs (22 atoms, 48 k-points, spin-polarised): 13 min (175 empty bands) and 17 min (1 k-point for the optics, 64 empty bands) on 16 vCPUs (Intel Xeon).", "r²SCAN+rVV10 single point with independent-particle optics, 2 runs (22 atoms, 48 k-points, spin-polarised): 23 min (1 k-point for the optics, 64 empty bands) and 75 min (175 empty bands, k·p interpolation between the k-points) on 32 vCPUs (Intel Xeon).", "Together these used 106 vCPU-hours."]}}